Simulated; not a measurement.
{"material": "A free film of polar orthorhombic (Pca2₁) HfO2 with (001) faces, 6 layers of cations thick, in a 1×2 cell, at its crystal's own lattice, with 2 × (OH⁻ added on the polarisation's positive face and H⁺ added on its negative one) in the cell", "series": ["A free film of polar orthorhombic (Pca2₁) HfO2 with (001) faces, 6 layers of cations thick, in a 1×2 cell, at its crystal's own lattice. What changes is what cancels the polarisation's bound charge.", "A free film of a compound in the phase polar orthorhombic (Pca2₁) with (001) faces, 6 layers of cations thick, in a 1×2 cell, at its crystal's own lattice, with 2 × (OH⁻ added on the polarisation's positive face and H⁺ added on its negative one) in the cell. What changes is the compound.", "A free film of polar orthorhombic (Pca2₁) HfO2 with (001) faces, 6 layers of cations thick, in a 1×2 cell, at its crystal's own lattice, with n × (OH⁻ added on the polarisation's positive face and H⁺ added on its negative one) in the cell. What changes is the number n."], "method": "Plane-wave PAW DFT in VASP 6.6.1, with static nuclei and a 600 eV cutoff, on a neutral periodic film of Hf24O50H4 with 14 Å of vacuum and a dipole correction. It was cut from the crystal's r²SCAN+rVV10 structure (indexed on a cell of 5.225, 5.015 and 5.038 Å at 90.0°, 90.0° and 90.0°), with a face of 5.015 × 10.449 Å at 90.0°. Energies are on a 2×1 k-mesh that is shifted off Γ. Levels are on a 2×1 one with Γ, which can miss a band's edge, and so are HSE06's energies, as differences from r²SCAN+rVV10's. One-shot HSE06 is HSE06's energy and levels on r²SCAN+rVV10's orbitals, without self-consistency. There is no vibrational energy, substrate or electrode. The learned potential PET-MAD, with an electrostatic term of ours, relaxed 1052 arrangements of a face on 1 cut of the crystal, with the inside held, and then 48 whole films. It also relaxed 1 start made from the forms that like films take at another thickness or strain, in a smaller cell or in a like compound. With steps from PET-MAD, r²SCAN+rVV10 relaxed 3 structures, and this is the lowest that keeps the phase. The others ended +0.30 and +0.35 eV from it. No larger cell was searched, and no other phase unless this film or a like one fell into it. Its cations were cut only as they can be in the face's smallest cell. Every atom was free, with no symmetry. The other functionals' values are single points on that structure and on its crystal's. By our own marks, a film keeps its phase if at most a twentieth of its middle layers' bonds break, as few are new, and as vectors they lie within 0.35 Å of the crystal's on average. A bond that moves by over 1.2 Å counts as broken.", "known_errors": ["We have no measured energy for this sort of ending.", "The crystals' ionisation energies in HSE06, one-shot or self-consistent, against 9 from photoemission on oxides and GaN: 7% off on average (our mark is 10%), and 3 are too large in size; the changes between them are 71% off (mark 50%), and 24 of 27 go the right way. This missed our marks.", "A search with twice the effort, from another seed, found a lower form, by over 0.02 J/m², in 3 of 34 films with an ending or moved ions that keep their phase. The largest gain was 0.09 J/m², or 8% of their mean surface energy.", "The records give the forms so found, but a film with no such start may have missed as much.", "With hydrogen on the faces, the levels depend on which of several nearly tied arrangements is lowest. In 33 of our first 94 watered films with several forms, those within 0.1 eV of each other differed by over 0.5 eV in the vacuum's step, and by up to 1.9 eV, or 30% of an ionisation energy.", "In PBEsol, Quantum ESPRESSO's energies for each area differ from VASP's by 1.1% on average, in 82 of our bare films.", "On average over the 348 of our bare HfO2 films that had both, one-shot HSE06 differs from self-consistent HSE06 by 0.3% in the energy for each area, +0.05 eV (+0.6%) in the ionisation energy and +0.13 eV (+2.5%) in the gap.", "Another code, our DFT code, with its own PAW files, puts the polar, antipolar and tetragonal crystals' r²SCAN+rVV10 energies over the monoclinic's within 2.1 meV per cation of VASP's, and within 3.5%."], "doubts": ["Some of these results are doubtful; see the notes after them."], "thickness_at_the_crystal's_density_nm": 1.51, "r²SCAN+rVV10_phase": "Of the 84 bonds that its middle has as cut, it has broken 0, and it has made 0 new. As vectors they lie 0.08 Å from the crystal's. The coordination there is 6.8. So it keeps its phase.", "energies": {"about": "The film's energy over that of its crystal and the gases, for the area of its two faces, so it's their mean. The cell takes up 2 H2O, as free molecules at 0 K.", "surface_energy_J_per_m2": {"r²SCAN+rVV10": 1.477, "r²SCAN": 1.272, "PBEsol": 1.191, "LDA": 1.314, "one-shot HSE06": 1.187, "HSE06": 1.183, "spread_as_percent_of_the_main_value": 20}, "the_compound's_usual_phase": "monoclinic (P2₁/c)", "the_film's_energy_over_that_phase's_crystal_and_the_gases_meV_per_cation": {"r²SCAN+rVV10": 447.5, "r²SCAN": 408.2, "PBEsol": 384.5, "LDA": 406.8, "one-shot HSE06": 395.5, "HSE06": 394.8}, "its_own_crystal's_part_of_that_meV_per_cation": {"r²SCAN+rVV10": 44.8, "r²SCAN": 61.7, "PBEsol": 60.0, "LDA": 48.6, "one-shot HSE06": 71.9, "HSE06": 72.4}, "energy_of_the_change_from_the_bare_film_eV": {"for": "each pair of charges", "r²SCAN+rVV10": -1.352, "r²SCAN": -0.975, "PBEsol": -1.004, "LDA": -1.625, "one-shot HSE06": -0.639, "HSE06": -0.633, "methods_agree_on_the_sign": "yes"}}, "r²SCAN+rVV10_stress": {"about": "The film's stress beyond its crystal's, as the mean of its two faces. It's positive where a face would shrink, and x is along the cell's first axis.", "surface_stress_N_per_m": {"xx": 1.49, "yy": 1.02, "xy": -0.7}}, "r²SCAN+rVV10_polarisation": {"the_crystal's_bound_charge_by_formal_charges": "1.82 e on each face of the cell (56 μC/cm²), positive on the bottom", "opposite_charge_of_the_moved_ions_e": 2, "cations'_mean_shift_against_the_anions_along_x_y_and_the_normal_A": {"in_the_crystal": [0.0, 0.0, -0.287], "in_the_film's_middle": [-0.01, -0.003, -0.313]}, "about_that_shift": "The film's is the crystal's, plus the mean change in each middle cation's offset from the centre of the 8 anions that are its nearest in the unstrained crystal.", "that_shift_in_the_middle_along_the_crystal's_as_percent_of_it": 109}, "levels_eV": {"the_top's_vacuum_over_the_bottom's": {"r²SCAN+rVV10": -1.07, "r²SCAN": -1.07, "PBEsol": -1.03, "LDA": -1.05, "HSE06": -1.17}, "about_the_edges": "Against the vacuum beside each face. The film's own edges are its last filled and first empty levels, wherever in the film they lie. The crystal's edges are those of the bulk, placed by the mean potential at the middle layers' cations, so they leave out surface states and confinement.", "the_film's_own_edges": {"r²SCAN+rVV10": {"top": {"ionisation_energy": 5.83, "electron_affinity": 1.64}, "bottom": {"ionisation_energy": 6.91, "electron_affinity": 2.72}, "gap": 4.19}, "one-shot HSE06": {"top": {"ionisation_energy": 6.58, "electron_affinity": 1.32}, "bottom": {"ionisation_energy": 7.66, "electron_affinity": 2.4}, "gap": 5.26}, "HSE06": {"top": {"ionisation_energy": 6.47, "electron_affinity": 1.39}, "bottom": {"ionisation_energy": 7.64, "electron_affinity": 2.56}, "gap": 5.07}}, "the_crystal's_edges": {"r²SCAN+rVV10": {"top": {"ionisation_energy": 5.8, "electron_affinity": 0.79}, "bottom": {"ionisation_energy": 6.88, "electron_affinity": 1.87}, "gap": 5.01}, "one-shot HSE06": {"top": {"ionisation_energy": 6.55, "electron_affinity": 0.28}, "bottom": {"ionisation_energy": 7.63, "electron_affinity": 1.36}, "gap": 6.27}, "HSE06": {"top": {"ionisation_energy": 6.46, "electron_affinity": 0.28}, "bottom": {"ionisation_energy": 7.63, "electron_affinity": 1.46}, "gap": 6.18}}}, "r²SCAN+rVV10_structure": {"about": "Coordinations are Hoppe's effective ones, with their weighted bond lengths. An anion's charge is Bader's, with its hydrogens'. A face's anions are those down to 1.2 Å under its outer layer of cations.", "space_group_within_0.05_A": "P1", "its_cut_leaves_two_like_faces": false, "the_crystal": {"coordination": 6.8, "bond_A": 2.131, "bader_charge_e": 2.66, "anions": ["8 O on 3 cations at 2.10 Å, -1.32 e", "8 O on 4 cations at 2.17 Å, -1.34 e"]}, "layers_of_cations_from_the_top": {"coordination": [5.4, 6.7, 6.8, 6.8, 6.8, 5.5], "bond_A": [2.076, 2.144, 2.13, 2.131, 2.133, 2.072], "bader_charge_e": [2.61, 2.66, 2.66, 2.66, 2.65, 2.61]}, "spacings_between_them_A": [2.547, 2.533, 2.504, 2.511, 2.407], "their_changes_from_the_crystal's_percent": [1.1, 0.6, -0.6, -0.3, -4.5], "each_face's_anions_and_any_foreign_ones_inside": {"top": ["2 O on 2 cations at 2.01 Å, -1.26 e", "3 O on 3 cations at 2.14 Å, -1.32 e", "1 O on 4 cations at 2.22 Å, -1.35 e", "2 OH on 2 cations at 2.24 Å, -0.71 e"], "bottom": ["3 O on 2 cations at 1.98 Å, -1.28 e", "1 O on 3 cations at 2.17 Å, -1.27 e", "2 O on 4 cations at 2.22 Å, -1.37 e", "2 OH on 2 cations at 2.19 Å, -0.68 e"]}, "cell_A": [[5.015, 0.0, 0.0], [0.0, 10.449, 0.0], [0.0, 0.0, 30.4]], "fractional_positions": {"H": "0.4181 0.6391 0.7702; 0.4652 0.1231 0.7701; 0.6811 0.4565 0.2424; 0.2945 0.1851 0.2298", "O": "0.9634 0.9016 0.7402; 0.4384 0.6616 0.7397; 0.4484 0.1090 0.7390; 0.4917 0.3837 0.7375; 0.9044 0.6716 0.6808; 0.9348 0.1676 0.6803; 0.0377 0.4213 0.6797; 0.4821 0.8698 0.6677; 0.9784 0.9069 0.6573; 0.4426 0.6116 0.6562; 0.4551 0.1168 0.6560; 0.5266 0.3649 0.6545; 0.9162 0.5705 0.5955; 0.0723 0.3151 0.5942; 0.9352 0.0708 0.5904; 0.0698 0.8103 0.5879; 0.5489 0.8833 0.5776; 0.5422 0.3817 0.5741; 0.4595 0.6339 0.5738; 0.4620 0.1322 0.5734; 0.0809 0.4389 0.5136; 0.9227 0.1862 0.5107; 0.0820 0.9368 0.5101; 0.9335 0.6829 0.5088; 0.5440 0.3691 0.4917; 0.4573 0.1182 0.4911; 0.5517 0.8689 0.4910; 0.4655 0.6193 0.4902; 0.0799 0.3142 0.4327; 0.9209 0.0624 0.4293; 0.0938 0.8099 0.4291; 0.9179 0.5614 0.4286; 0.5361 0.3827 0.4097; 0.4528 0.1293 0.4089; 0.4582 0.6314 0.4063; 0.5563 0.8807 0.4057; 0.8904 0.2024 0.3542; 0.0864 0.9381 0.3517; 0.9291 0.6893 0.3501; 0.0739 0.4434 0.3499; 0.4245 0.1285 0.3279; 0.5268 0.3705 0.3274; 0.5441 0.8764 0.3198; 0.4631 0.6229 0.3192; 0.8622 0.0582 0.2848; 0.0489 0.3080 0.2715; 0.1105 0.8236 0.2671; 0.9196 0.5729 0.2646; 0.5292 0.3973 0.2440; 0.4190 0.1242 0.2424", "Hf": "0.1810 0.7846 0.7036; 0.7397 0.0085 0.6985; 0.6773 0.5052 0.6971; 0.2869 0.2666 0.6968; 0.7380 0.7396 0.6196; 0.7316 0.2304 0.6141; 0.2591 0.4866 0.6136; 0.2598 0.9803 0.6135; 0.7293 0.5189 0.5329; 0.2684 0.2661 0.5321; 0.7359 0.0165 0.5316; 0.2709 0.7657 0.5310; 0.2632 0.4856 0.4511; 0.7293 0.2313 0.4497; 0.7428 0.7337 0.4487; 0.2686 0.9824 0.4486; 0.2540 0.2679 0.3703; 0.7144 0.5134 0.3674; 0.2927 0.7710 0.3656; 0.7307 0.0252 0.3643; 0.7979 0.7361 0.2915; 0.2268 0.9964 0.2878; 0.2281 0.4695 0.2866; 0.6939 0.2350 0.2850"}}, "notes_on_the_results": {"doubts": ["The bare film leaves this phase, so the energy of the change from it includes that, and is only rough. "]}, "run_times": ["a crystal's r²SCAN+rVV10 relaxation in VASP, with steps from PET-MAD (12 atoms): 430 s on 8 vCPUs (AMD EPYC).", "a search of the faces with the learned potential PET-MAD, 5 runs (36 to 78 atoms): 380 to 850 s each on 16 vCPUs (AMD EPYC, Intel Xeon).", "a film's r²SCAN+rVV10 relaxation in VASP, with steps from PET-MAD, 13 runs (36 to 78 atoms): 500 to 2,202 s each on 16 vCPUs (AMD EPYC, Intel Xeon).", "relaxations with the learned potential PET-MAD, 3 runs (36 to 78 atoms): 44 to 85 s each on 8 vCPUs (Intel Xeon).", "a film's single points in VASP, in r²SCAN+rVV10, r²SCAN, PBEsol and the LDA, with Bader's charges by critic2, 2 runs (36 to 78 atoms): 592 to 1,858 s each on 16 vCPUs (AMD EPYC).", "a film's one-shot HSE06 single point in VASP, after one in r²SCAN+rVV10, 2 runs (36 to 78 atoms): 302 to 1,040 s each on 16 vCPUs (AMD EPYC).", "a film's HSE06 single point in VASP, after one in r²SCAN+rVV10, 2 runs (36 to 78 atoms): 1,267 to 6,890 s each on 32 vCPUs (AMD EPYC).", "a crystal's single points in VASP, in r²SCAN+rVV10, r²SCAN, PBEsol and the LDA, with Bader's charges by critic2, 3 runs (12 to 24 atoms): 144 to 327 s each on 8 vCPUs (AMD EPYC).", "a crystal's one-shot HSE06 single point in VASP, after one in r²SCAN+rVV10, 4 runs (12 to 24 atoms): 109 to 200 s each on 8 vCPUs (AMD EPYC).", "a crystal's HSE06 single point in VASP, after one in r²SCAN+rVV10, 3 runs (12 to 24 atoms): 583 to 1,399 s each on 32 vCPUs (AMD EPYC).", "a crystal's r²SCAN+rVV10 relaxation in VASP, with steps from PET-MAD (12 atoms): 473 s on 16 vCPUs (AMD EPYC).", "a crystal's single points in VASP, in r²SCAN+rVV10, r²SCAN, PBEsol and the LDA, with Bader's charges by critic2 (12 atoms): 176 s on 16 vCPUs (AMD EPYC).", "a film's relaxation in VASP, with steps from PET-MAD, with no result: 3,354 s on 16 vCPUs (Intel Xeon).", "a crystal's HSE06 single point in VASP, after one in r²SCAN+rVV10 (12 atoms): 427 s on 16 vCPUs (AMD EPYC).", "a molecule's r²SCAN+rVV10 relaxation in VASP, and its single points in the other functionals (3 atoms): 457 s on 16 vCPUs (AMD EPYC)."]}